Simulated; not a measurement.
{"formula": "AgCoO2", "space_group": "P6_3/mmc", "property": "point defect", "of": {"defect": "interstitial H"}, "method": {"name": "DD-RSH-CAM supercell at one k-point, with the atoms held where r²SCAN left them after a search in PBEsol, and corrected for its size", "program": "VASP 6.6.1, with our DFT code for the band gap and the permittivities, and pydefect 0.10.1 for the correction", "known_error": "Hydrogen's levels were 0.13 eV from measured ones on average in eight semiconductors."}, "notes": ["Charges from +1 to −1 were calculated, in a supercell of 144 atoms whose images lie 8.6 Å apart. There, at one mean-value k-point, away from Γ, VASP relaxed 14 defect structures with PBEsol, and then, with r²SCAN, the best at each charge that the defect held. A relaxation stops, often at its first step in the second functional, once it is predicted to gain under 4 meV more in the first or 8 meV in the second, and that gain is counted. One that runs out of steps may have up to 50 meV left. The size correction (after Kumagai and Oba) uses a static permittivity of 11.2 to 13.1 by axis.", "VASP then ran DD-RSH-CAM on four of the defect's structures and on the perfect cell, with the atoms held. Those are the states that were stable in r²SCAN or might become so, and the hybrid hasn't tested any other charge. The valence-band top is the perfect cell's highest level, moved by r²SCAN's step from its k-point to the true top, and the gap of 3.4 eV is DD-RSH-CAM's by our DFT code. DD-RSH-CAM's share of exact exchange falls from 100% at short range to 10% at long range, which is the inverse of the crystal's electronic permittivity, and is half way between at 0.3 Å. Where a band edge is made of d levels whose shell isn't full, DD-RSH-CAM's gap can be far too wide: by 1 to 3 eV in the monoxides from MnO to NiO (Liu et al., 2020, J. Phys.: Condens. Matter 32, 015502). In our tests it is 0.7 eV too wide in TiO₂, whose shell is empty, and in LiCoO₂, whose cobalt has no moment, it is 6.5 eV where HSE06 gives 4.2.", "Only its likeliest places were calculated, so a lower one may have been missed. Only the nearest neighbours are listed, so longer bonds may be left out. The host's Co may turn high-spin beside a defect, which wasn't sought, so lower states may have been missed.", "The remaining notes are on the crystal's structure and ground state.", "r²SCAN puts Cu's and Ag's filled d levels too high, so such a compound's gap is typically 0.8 to 1.5 eV too narrow, and can close."], "caution": "Some of these results are doubtful; see the notes after them.", "values": {"host_band_gap_eV": 3.4, "stable_charges": [1, 0], "transition_levels": [{"charges": "+1/0", "above_valence_band_eV": 1.86, "below_conduction_band_eV": 1.54}]}, "structure": {"cell": {"a": 2.859, "c": 24.565}, "sites": [["Ag", "2a", 0, 0, 0], ["Ag", "2c", "1/3", "2/3", 0.25], ["Co", "4f", "1/3", "2/3", 0.625], ["O", "4e", 0, 0, 0.0861], ["O", "4f", "1/3", "2/3", 0.1639]], "relaxed_in": "r²SCAN", "starting_structure": "a calculated one from the Materials Project"}, "ground_state": {"method": "r²SCAN", "program": "our DFT code", "energy_above_hull_meV_per_atom": 0, "magnetic_order": "none"}, "notes_on_the_results": {"notes": ["As the Fermi level rises through the gap, the defect's charge goes from +1 to 0. (+1/0) lies 1.86 eV above the valence-band top and 1.54 eV below the conduction-band bottom. No negative state was found to be stable in the gap (though the crossing (0/−1) lies only 0.28 eV inside the conduction band).", "Counting from the valence-band top, the study from r²SCAN's energies, in HSE06's gap of 2.8 eV, has (+1/0) at 2.08 eV. That puts (+1/0) 0.68 eV below HSE06's conduction-band bottom.", "At a charge of +1, it has 1 O at 0.99 Å. At a charge of 0, with one unpaired electron and 90% of the atoms' spin on one Co, it has 1 O at 0.99 Å.", "At a charge of 0, DD-RSH-CAM leaves a force of 1.2 eV/Å, net of any in the perfect cell, on an atom, so that state might gain up to some tenths of an eV by relaxing."]}, "run_times": {"this_property": ["Our DFT code, r²SCAN DFPT permittivity and Born charges with their ground state (16 atoms, 242 k-points, further k-points of its own for the field's response): 62 s on 16 vCPUs (Intel Xeon).", "Our DFT code, RPA@r²SCAN dielectric matrix at one q-point with its ground state (16 atoms, 9 k-points, 726 empty bands, 150 eV screening cutoff): 22 s on 16 vCPUs (Intel Xeon).", "Our DFT code, DD-RSH-CAM single point (16 atoms, 200 k-points): 99 s on 16 vCPUs (Intel Xeon).", "Our DFT code, DD-RSH-CAM's screened stand-in single point with band energies (16 atoms, 200 k-points, bands at 4 k-points): 4.2 min on 16 vCPUs (Intel Xeon).", "Our DFT code, r²SCAN single point (16 atoms, 64 k-points): 5 s on 4 vCPUs (AMD EPYC).", "Our DFT code, HSE06 single point with band energies (16 atoms, 200 k-points, bands at 4 k-points): 2.2 min on 16 vCPUs (Intel Xeon).", "Our DFT code, r²SCAN single point with band energies (16 atoms, 200 k-points, bands at 4 k-points): 9 s on 4 vCPUs (AMD EPYC).", "Our DFT code, r²SCAN DFPT Γ-point phonons, permittivity and Born charges with their ground state (16 atoms, 242 k-points, further k-points of its own for the field's response): 3.3 min on 16 vCPUs (Intel Xeon).", "pydefect, finite-size charge corrections, 21 runs: 2 to 5 s each on 4 vCPUs, summing to 55 s.", "Its runs, timed or not, include those on the perfect crystal, and the semilocal search for the defect's structures."]}}